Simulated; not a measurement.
{"formula": "Na3YPu2Te6", "space_group": "C2/m", "property": "electric field gradients and quadrupole couplings", "method": {"name": "r²SCAN+rVV10", "program": "dft", "known_error": "In our tests on 74 crystals, none a known magnet or with a U, 83 quadrupole couplings lay typically 10% from the measured ones, but small ones can be far off, and in four salts with nearly degenerate d orbitals Fe's Mössbauer splittings were mostly 1.6 to 3 times too large."}, "notes": ["The gradients are for atoms at rest. Vzz is the tensor's principal value of largest size. A coupling is the size of eQVzz/h, for the isotope's tabulated quadrupole moment Q (Stone, IAEA, INDC(NDS)-0833, 2021). A site's number counts its element's sites in the structure's order.", "Spin–orbit coupling is left out, which can move the gradients at and beside Pu and Te. In our tests it moved some heavy elements' by next to nothing, and Bi's in Bi₂Se₃ by over half.", "The gradients are those of the magnetic state, whose order, uneven filling of the orbitals or slight distortion can give a site a gradient or an asymmetry that the structure's symmetry forbids. Where it makes a site's atoms differ, the largest is given. An NQR line leaves out the hyperfine field of that order, which would split it.", "The remaining notes are on the crystal's structure and ground state.", "A partly filled 5f shell has several states in r²SCAN, and a calculation can end in one that is up to 0.1 eV per atom above the lowest, with another gap and another ranking of the magnetic orders.", "With moments on an open 5f shell, the gap in r²SCAN+rVV10 was typically one to two thirds of HSE06's in our tests, both without spin–orbit coupling, which may narrow them.", "r²SCAN+rVV10 can choose the wrong magnetic order, or give one to a crystal that really has none."], "caution": "The crystal's structure or ground state is in some doubt; see the notes after the results.", "values": {"sites": {"Na1": {"Vzz_1e21_V_per_m2": 0.113, "asymmetry": 0.43, "Vzz_axis": "towards a neighbouring Te", "isotope": "23Na", "quadrupole_coupling_size_MHz": 0.285, "highest_NQR_line_MHz": 0.147}, "Na2": {"Vzz_1e21_V_per_m2": -0.106, "asymmetry": 0.33, "Vzz_axis": "towards a neighbouring Te", "isotope": "23Na", "quadrupole_coupling_size_MHz": 0.266, "highest_NQR_line_MHz": 0.135}, "Y": {"Vzz_1e21_V_per_m2": -0.157, "asymmetry": 0.38}, "Pu": {"Vzz_1e21_V_per_m2": null}, "Te1": {"Vzz_1e21_V_per_m2": 0.78, "asymmetry": 0.26}, "Te2": {"Vzz_1e21_V_per_m2": -3.56, "asymmetry": 0.6}}}, "structure": {"cell": {"a": 7.789, "b": 13.385, "c": 7.807, "beta": 109.24}, "sites": [["Na", "2a", 0, 0, 0], ["Na", "4g", 0, 0.3322, 0], ["Y", "2d", 0, 0.5, 0.5], ["Pu", "4h", 0, 0.1667, 0.5], ["Te", "4i", 0.2509, 0, 0.7377], ["Te", "8j", 0.2429, 0.3358, 0.7384]], "relaxed_in": "r²SCAN+rVV10", "starting_structure": "a calculated one from the Alexandria database"}, "ground_state": {"method": "r²SCAN+rVV10", "program": "dft", "energy_above_hull_meV_per_atom": 0, "magnetic_order": "antiferromagnetic"}, "notes_on_the_results": {"notes": ["In 10²¹ V/m², Vzz comes out as +6.91 (asymmetry 0.35) at Pu. That isn't given as a value, since the f shell may be partly filled, and this calculation can't be relied on for which of its orbitals are filled.", "The remaining notes are on the crystal's structure and ground state.", "The ground state's moments on plutonium are the spins alone, without the orbital moments that spin–orbit coupling brings. The real moments on plutonium, and their order, may be quite different, or they may vanish.", "The ground state's band edges weren't searched for again with spin–orbit coupling, so its gap with that may be too wide."]}, "run_times": {"this_property": ["r²SCAN+rVV10 single point with electric field gradients (24 atoms, 72 k-points, spin-polarised): 6.4 min on 16 vCPUs (Intel Xeon)."]}}